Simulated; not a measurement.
{"series": "recombinative desorption, as the site changes (reaction: H* + H* → H₂(g); crystal: Si; face: (110); cover of the other sites: H; site's atoms: Si and Ge)", "what_changes": "the site", "about": "These values are gathered from the members' own records, and the series may have further members that aren't given here. A pair of members is compared in the methods that have both. The methods disagree on it if two put it in opposite orders, each by more than any stated margin, and it's otherwise too close to tell if one is within that margin. Signs are counted likewise. A percentage is null where the mean size is within the margin. Agreement between methods doesn't show that they're right.", "quantities": [{"quantity": "the barrier from the lowest earlier minimum on the surface to the saddle, in eV", "methods_and_checks": [{"for": ["at two bonded surface atoms (Si–H and Ge–H)"], "about": "Plane-wave PAW DFT on slabs in the DFT code, with no zero-point terms. A learned potential proposed the structures, r²SCAN+rVV10 converged them, and any other method is a single point on those. This sort of step missed our check against measurements. Against 6 measured barriers to the desorption of H₂ from Si, Ge and diamond, and of HCl and HBr from Ge, with zero-point terms added and the lowest of our mechanisms for each, r²SCAN+rVV10 was off by 0.33 eV on average (15% of their mean size), and too high in 4. On the same structures the error was 0.34 eV (15%) in HSE06-D3(BJ), 0.43 eV (19%) in rev-vdW-DF2, 0.49 eV (21%) in RPBE. Of 8 differences over 0.3 eV between those cases, r²SCAN+rVV10 had the right sign in 8, and was off by 0.63 eV (39%) on average. Most of the references rest on desorption peaks with an assumed prefactor, and are uncertain by about 15%. The largest misses, on diamond, are each for one mechanism. RPBE has no dispersion term, so can put a state that dispersion binds, as it does a large adsorbed molecule, far too high. The methods' agreement is therefore also counted without it. A value “on a cluster” is a hybrid's on the slab, corrected to the named method on a cluster that is cut from it, and so isn't independent of that hybrid's."}, {"for": ["at two top atoms that face each other across a trough (Si–H and Ge–H)"], "about": "Plane-wave PAW DFT on slabs in the DFT code, with no zero-point terms. A learned potential proposed the structures, r²SCAN+rVV10 converged them, and any other method is a single point on those. This sort of step missed our check against measurements. Against 6 measured barriers to the desorption of H₂ from Si, Ge and diamond, and of HCl and HBr from Ge, with zero-point terms added and the lowest of our mechanisms for each, r²SCAN+rVV10 was off by 0.33 eV on average (15% of their mean size), and too high in 4. On the same structures the error was 0.34 eV (15%) in HSE06-D3(BJ), 0.43 eV (19%) in rev-vdW-DF2, 0.49 eV (21%) in RPBE. Of 8 differences over 0.3 eV between those cases, r²SCAN+rVV10 had the right sign in 8, and was off by 0.63 eV (39%) on average. Most of the references rest on desorption peaks with an assumed prefactor, and are uncertain by about 15%. The largest misses, on diamond, are each for one mechanism. RPBE has no dispersion term, so can put a state that dispersion binds, as it does a large adsorbed molecule, far too high. The methods' agreement is therefore also counted without it."}], "members": [{"member": "at two bonded surface atoms (Si–H and Ge–H)", "note": "Its own record lists a doubt.", "r²SCAN+rVV10": 2.43, "CCSD(T) on a cluster": 2.67, "HSE06-D3(BJ)": 2.45, "rev-vdW-DF2": 2.21, "RPBE": 2.23, "ωB97M-V on a cluster": 2.63}, {"member": "at two top atoms that face each other across a trough (Si–H and Ge–H)", "r²SCAN+rVV10": 2.1, "HSE06-D3(BJ)": 2.1, "rev-vdW-DF2": 2.0, "RPBE": 1.99}], "agreement": {"margin": 0.03, "all methods but CCSD(T) on a cluster and RPBE and ωB97M-V on a cluster": {"on_each_member's_sign": {"agree": 2, "disagree": 0}, "on_each_pair's_order": {"agree": 1, "disagree": 0}}, "all methods": {"on_each_member's_sign": {"agree": 2, "disagree": 0}, "on_each_pair's_order": {"agree": 1, "disagree": 0}}, "HSE06-D3(BJ) against r²SCAN+rVV10": {"on_each_member's_sign": {"agree": 2, "disagree": 0}, "on_each_pair's_order": {"agree": 1, "disagree": 0}, "mean_difference": 0.01, "mean_absolute_difference_as_percent_of_the_mean_size": 0.4, "mean_absolute_difference_in_changes_between_members_as_percent_of_their_mean_size": 6.1}, "rev-vdW-DF2 against r²SCAN+rVV10": {"on_each_member's_sign": {"agree": 2, "disagree": 0}, "on_each_pair's_order": {"agree": 1, "disagree": 0}, "mean_difference": -0.16, "mean_absolute_difference_as_percent_of_the_mean_size": 7.1, "mean_absolute_difference_in_changes_between_members_as_percent_of_their_mean_size": 36.4}, "RPBE against r²SCAN+rVV10": {"on_each_member's_sign": {"agree": 2, "disagree": 0}, "on_each_pair's_order": {"agree": 1, "disagree": 0}, "mean_difference": -0.155, "mean_absolute_difference_as_percent_of_the_mean_size": 6.8, "mean_absolute_difference_in_changes_between_members_as_percent_of_their_mean_size": 27.3}}}, {"quantity": "the largest rise on the whole way from the reactants to the products, any desorption included, in eV", "methods_and_checks": [{"for": ["at two bonded surface atoms (Si–H and Ge–H)"], "about": "Plane-wave PAW DFT on slabs in the DFT code, with no zero-point terms. A learned potential proposed the structures, r²SCAN+rVV10 converged them, and any other method is a single point on those. This sort of step missed our check against measurements. Against 6 measured barriers to the desorption of H₂ from Si, Ge and diamond, and of HCl and HBr from Ge, with zero-point terms added and the lowest of our mechanisms for each, r²SCAN+rVV10 was off by 0.33 eV on average (15% of their mean size), and too high in 4. On the same structures the error was 0.34 eV (15%) in HSE06-D3(BJ), 0.43 eV (19%) in rev-vdW-DF2, 0.49 eV (21%) in RPBE. Of 8 differences over 0.3 eV between those cases, r²SCAN+rVV10 had the right sign in 8, and was off by 0.63 eV (39%) on average. Most of the references rest on desorption peaks with an assumed prefactor, and are uncertain by about 15%. The largest misses, on diamond, are each for one mechanism. RPBE has no dispersion term, so can put a state that dispersion binds, as it does a large adsorbed molecule, far too high. The methods' agreement is therefore also counted without it. A value “on a cluster” is a hybrid's on the slab, corrected to the named method on a cluster that is cut from it, and so isn't independent of that hybrid's."}, {"for": ["at two top atoms that face each other across a trough (Si–H and Ge–H)"], "about": "Plane-wave PAW DFT on slabs in the DFT code, with no zero-point terms. A learned potential proposed the structures, r²SCAN+rVV10 converged them, and any other method is a single point on those. This sort of step missed our check against measurements. Against 6 measured barriers to the desorption of H₂ from Si, Ge and diamond, and of HCl and HBr from Ge, with zero-point terms added and the lowest of our mechanisms for each, r²SCAN+rVV10 was off by 0.33 eV on average (15% of their mean size), and too high in 4. On the same structures the error was 0.34 eV (15%) in HSE06-D3(BJ), 0.43 eV (19%) in rev-vdW-DF2, 0.49 eV (21%) in RPBE. Of 8 differences over 0.3 eV between those cases, r²SCAN+rVV10 had the right sign in 8, and was off by 0.63 eV (39%) on average. Most of the references rest on desorption peaks with an assumed prefactor, and are uncertain by about 15%. The largest misses, on diamond, are each for one mechanism. RPBE has no dispersion term, so can put a state that dispersion binds, as it does a large adsorbed molecule, far too high. The methods' agreement is therefore also counted without it."}], "members": [{"member": "at two bonded surface atoms (Si–H and Ge–H)", "note": "Its own record lists a doubt.", "r²SCAN+rVV10": 2.43, "CCSD(T) on a cluster": 2.67, "HSE06-D3(BJ)": 2.45, "rev-vdW-DF2": 2.21, "RPBE": 2.23, "ωB97M-V on a cluster": 2.63}, {"member": "at two top atoms that face each other across a trough (Si–H and Ge–H)", "r²SCAN+rVV10": 2.1, "HSE06-D3(BJ)": 2.1, "rev-vdW-DF2": 2.0, "RPBE": 1.99}], "agreement": {"margin": 0.03, "all methods but CCSD(T) on a cluster and RPBE and ωB97M-V on a cluster": {"on_each_member's_sign": {"agree": 2, "disagree": 0}, "on_each_pair's_order": {"agree": 1, "disagree": 0}}, "all methods": {"on_each_member's_sign": {"agree": 2, "disagree": 0}, "on_each_pair's_order": {"agree": 1, "disagree": 0}}, "HSE06-D3(BJ) against r²SCAN+rVV10": {"on_each_member's_sign": {"agree": 2, "disagree": 0}, "on_each_pair's_order": {"agree": 1, "disagree": 0}, "mean_difference": 0.01, "mean_absolute_difference_as_percent_of_the_mean_size": 0.4, "mean_absolute_difference_in_changes_between_members_as_percent_of_their_mean_size": 6.1}, "rev-vdW-DF2 against r²SCAN+rVV10": {"on_each_member's_sign": {"agree": 2, "disagree": 0}, "on_each_pair's_order": {"agree": 1, "disagree": 0}, "mean_difference": -0.16, "mean_absolute_difference_as_percent_of_the_mean_size": 7.1, "mean_absolute_difference_in_changes_between_members_as_percent_of_their_mean_size": 36.4}, "RPBE against r²SCAN+rVV10": {"on_each_member's_sign": {"agree": 2, "disagree": 0}, "on_each_pair's_order": {"agree": 1, "disagree": 0}, "mean_difference": -0.155, "mean_absolute_difference_as_percent_of_the_mean_size": 6.8, "mean_absolute_difference_in_changes_between_members_as_percent_of_their_mean_size": 27.3}}}, {"quantity": "the reaction energy, in eV", "methods_and_checks": [{"for": ["at two bonded surface atoms (Si–H and Ge–H)"], "about": "Plane-wave PAW DFT on slabs in the DFT code, with no zero-point terms. A learned potential proposed the structures, r²SCAN+rVV10 converged them, and any other method is a single point on those. This sort of step missed our check against measurements. Against 6 measured barriers to the desorption of H₂ from Si, Ge and diamond, and of HCl and HBr from Ge, with zero-point terms added and the lowest of our mechanisms for each, r²SCAN+rVV10 was off by 0.33 eV on average (15% of their mean size), and too high in 4. On the same structures the error was 0.34 eV (15%) in HSE06-D3(BJ), 0.43 eV (19%) in rev-vdW-DF2, 0.49 eV (21%) in RPBE. Of 8 differences over 0.3 eV between those cases, r²SCAN+rVV10 had the right sign in 8, and was off by 0.63 eV (39%) on average. Most of the references rest on desorption peaks with an assumed prefactor, and are uncertain by about 15%. The largest misses, on diamond, are each for one mechanism. RPBE has no dispersion term, so can put a state that dispersion binds, as it does a large adsorbed molecule, far too high. The methods' agreement is therefore also counted without it. A value “on a cluster” is a hybrid's on the slab, corrected to the named method on a cluster that is cut from it, and so isn't independent of that hybrid's."}, {"for": ["at two top atoms that face each other across a trough (Si–H and Ge–H)"], "about": "Plane-wave PAW DFT on slabs in the DFT code, with no zero-point terms. A learned potential proposed the structures, r²SCAN+rVV10 converged them, and any other method is a single point on those. This sort of step missed our check against measurements. Against 6 measured barriers to the desorption of H₂ from Si, Ge and diamond, and of HCl and HBr from Ge, with zero-point terms added and the lowest of our mechanisms for each, r²SCAN+rVV10 was off by 0.33 eV on average (15% of their mean size), and too high in 4. On the same structures the error was 0.34 eV (15%) in HSE06-D3(BJ), 0.43 eV (19%) in rev-vdW-DF2, 0.49 eV (21%) in RPBE. Of 8 differences over 0.3 eV between those cases, r²SCAN+rVV10 had the right sign in 8, and was off by 0.63 eV (39%) on average. Most of the references rest on desorption peaks with an assumed prefactor, and are uncertain by about 15%. The largest misses, on diamond, are each for one mechanism. RPBE has no dispersion term, so can put a state that dispersion binds, as it does a large adsorbed molecule, far too high. The methods' agreement is therefore also counted without it."}], "members": [{"member": "at two bonded surface atoms (Si–H and Ge–H)", "note": "Its own record lists a doubt.", "r²SCAN+rVV10": 1.85, "CCSD(T) on a cluster": 1.88, "HSE06-D3(BJ)": 1.85, "rev-vdW-DF2": 1.52, "RPBE": 1.37, "ωB97M-V on a cluster": 1.93}, {"member": "at two top atoms that face each other across a trough (Si–H and Ge–H)", "r²SCAN+rVV10": 2.01, "HSE06-D3(BJ)": 2.06, "rev-vdW-DF2": 1.91, "RPBE": 1.73}], "agreement": {"margin": 0.03, "all methods but CCSD(T) on a cluster and RPBE and ωB97M-V on a cluster": {"on_each_member's_sign": {"agree": 2, "disagree": 0}, "on_each_pair's_order": {"agree": 1, "disagree": 0}}, "all methods": {"on_each_member's_sign": {"agree": 2, "disagree": 0}, "on_each_pair's_order": {"agree": 1, "disagree": 0}}, "HSE06-D3(BJ) against r²SCAN+rVV10": {"on_each_member's_sign": {"agree": 2, "disagree": 0}, "on_each_pair's_order": {"agree": 1, "disagree": 0}, "mean_difference": 0.025, "mean_absolute_difference_as_percent_of_the_mean_size": 1.3, "mean_absolute_difference_in_changes_between_members_as_percent_of_their_mean_size": 31.3}, "rev-vdW-DF2 against r²SCAN+rVV10": {"on_each_member's_sign": {"agree": 2, "disagree": 0}, "on_each_pair's_order": {"agree": 1, "disagree": 0}, "mean_difference": -0.215, "mean_absolute_difference_as_percent_of_the_mean_size": 11.1, "mean_absolute_difference_in_changes_between_members_as_percent_of_their_mean_size": 143.8}, "RPBE against r²SCAN+rVV10": {"on_each_member's_sign": {"agree": 2, "disagree": 0}, "on_each_pair's_order": {"agree": 1, "disagree": 0}, "mean_difference": -0.38, "mean_absolute_difference_as_percent_of_the_mean_size": 19.7, "mean_absolute_difference_in_changes_between_members_as_percent_of_their_mean_size": 125.0}}}]}